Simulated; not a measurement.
{"formula": "C15H16N2O3S", "space_group": "P-1", "property": "orbital make-up of the electronic states", "method": {"name": "r²SCAN+rVV10, with Löwdin's projections of the states", "program": "our DFT code", "known_error": "In our tests on 61 crystals, our DFT code and VASP agreed within 0.05 eV on a centre and 1 point on a share nine times in ten, but another choice of orbitals often changes a share by 10 to 60% of itself, and typically moves a centre by 0.1 eV, or by 0.3 for an early metal's d and 0.7 for a metal's p."}, "notes": ["Our DFT code projects the states on free atoms' orbitals, made orthogonal by Löwdin's method, and our own script averages over energy, so counts and shares are approximate.", "A shell's centre is the mean energy of the middle 80% of its filled states, over all its element's atoms, and its marks are the means around their 10% and 90% points. Its count includes its share of the bonds, so a formally empty shell has one too.", "Energies are from the valence-band top, and states are counted down to −12 eV. A shell may have gaps between its marks, so its centre is a mean and needn't be a level. Weight in a distant band can pull a mark far out, and the centre too.", "The shares of the highest filled and the lowest empty state are means over any states that are degenerate with them. Those within 0.3 eV can differ, since a flatter band nearby can outweigh that state.", "The rest of the states lies in shells that aren't named, such as most elements' outer s, or in no orbital, as between the atoms.", "The remaining notes are on the crystal's structure and ground state.", "In a crystal of molecules, the gap in r²SCAN+rVV10 was typically 35 to 45% narrower than by G₀W₀ in our tests."], "caution": "Some of these results are doubtful; see the notes after them.", "structure": {"cell": {"a": 7.979, "b": 8.202, "c": 12.876, "alpha": 70.69, "beta": 77.22, "gamma": 61.92}, "sites": [["C", "2i", 0.0414, 0.4844, 0.2277], ["C", "2i", 0.0695, 0.3572, 0.1698], ["C", "2i", 0.1294, 0.6071, 0.1864], ["C", "2i", 0.1862, 0.3504, 0.071], ["C", "2i", 0.2434, 0.6035, 0.0876], ["C", "2i", 0.2713, 0.4773, 0.029], ["C", "2i", 0.2648, 0.052, 0.4183], ["C", "2i", 0.3123, 0.0231, 0.8893], ["C", "2i", 0.3015, 0.7955, 0.598], ["C", "2i", 0.3265, 0.1686, 0.9286], ["C", "2i", 0.3294, 0.4319, 0.4723], ["C", "2i", 0.3794, 0.8639, 0.4944], ["C", "2i", 0.411, 0.4993, 0.3703], ["C", "2i", 0.4052, 0.6165, 0.6657], ["C", "2i", 0.4341, 0.2514, 0.538], ["H", "2i", 0.0478, 0.5116, 0.6954], ["H", "2i", 0.0035, 0.2593, 0.2013], ["H", "2i", 0.139, 0.1335, 0.0588], ["H", "2i", 0.1513, 0.1485, 0.464], ["H", "2i", 0.1583, 0.8848, 0.6261], ["H", "2i", 0.1944, -0.0118, 0.9309], ["H", "2i", 0.186, 0.5205, 0.5], ["H", "2i", 0.1998, 0.0289, 0.3613], ["H", "2i", 0.3122, 0.6989, 0.0568], ["H", "2i", 0.2944, 0.0788, 0.8009], ["H", "2i", 0.3583, 0.4759, 0.952], ["H", "2i", 0.3439, 0.5633, 0.7459], ["H", "2i", 0.354, 0.1227, 0.3688], ["H", "2i", 0.3682, 0.1994, 0.6167], ["H", "2i", 0.4017, 0.7329, 0.2406], ["H", "2i", 0.4462, 0.8933, 0.9002], ["O", "2i", 0.0286, 0.2478, 0.6472], ["O", "2i", 0.0738, 0.9486, 0.1822], ["O", "2i", 0.4391, 0.2389, 0.8823], ["N", "2i", 0.2083, 0.2163, 0.0186], ["N", "2i", 0.3151, 0.6883, 0.303], ["S", "2i", 0.1069, 0.7641, 0.2599]], "relaxed_in": "r²SCAN+rVV10", "starting_structure": "a measured one from the Crystallography Open Database"}, "values": {"filled_shells": {"C 2p": {"electrons_per_atom": 2.8, "centre_eV": -4.98, "lower_mark_eV": -9.4, "upper_mark_eV": -1.3}, "H 1s": {"electrons_per_atom": 0.7, "centre_eV": -5.94, "lower_mark_eV": -10.1, "upper_mark_eV": -3.2}, "O 2p": {"electrons_per_atom": 4.8, "centre_eV": -4.06, "lower_mark_eV": -7.6, "upper_mark_eV": -1.8}, "N 2p": {"electrons_per_atom": 3.7, "centre_eV": -5.92, "lower_mark_eV": -10.5, "upper_mark_eV": -1.3}, "S 3p": {"electrons_per_atom": 1.5, "centre_eV": -7.77, "lower_mark_eV": -10.5, "upper_mark_eV": -4.6}}, "shares_within_0.3_eV_of_the_valence_band_top_percent": {"C 2p": 75, "N 2p": 17, "H 1s": 4, "O 2p": 1, "S 3p": 1, "the rest": 2}, "shares_within_0.3_eV_of_the_conduction_band_bottom_percent": {"C 2p": 77, "O 2p": 10, "H 1s": 3, "S 3p": 3, "N 2p": 2, "the rest": 6}, "shares_of_the_highest_filled_state_percent": {"C 2p": 79, "N 2p": 14, "H 1s": 4, "O 2p": 1, "S 3p": 1, "the rest": 2}, "shares_of_the_lowest_empty_state_percent": {"C 2p": 77, "O 2p": 11, "S 3p": 3, "H 1s": 2, "N 2p": 2, "the rest": 5}}, "ground_state": {"method": "r²SCAN+rVV10", "program": "our DFT code", "energy_above_hull_meV_per_atom": 187, "magnetic_order": "none"}, "notes_on_the_results": {"notes": ["What a shell has below the lowest energy that is counted, as in the 2s bands of N, O and F, is left out, so its count can be short. That limit may run through a band here, so the marks and centres of H 1s, N 2p and S 3p may depend on it.", "The remaining notes are on the crystal's structure and ground state.", "Its volume ends 6% smaller than in the measured structure from which it began. The calculation leaves out thermal and zero-point expansion."]}, "run_times": {"this_property": ["Our DFT code, r²SCAN+rVV10 single point with density of states (74 atoms, 48 k-points, 320-point k-mesh for the density of states): 3.5 min on 16 vCPUs (AMD EPYC)."]}}